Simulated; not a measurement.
{"formula": "CaZnGaAl2", "space_group": "I4mm", "property": "optical response and colour of a metal", "method": {"name": "r²SCAN", "program": "dft", "known_error": "In our tests on 21 metals, its reflectance near 633 nm missed the measured one by 4 percentage points in the median, but by 19 to 28 in copper, TiN and AuAl₂, and in an earlier test by 38 in VN."}, "notes": ["The spectrum is that of independent particles, without local fields or spin–orbit coupling. The free electrons' damping isn't calculated, but taken as 0.1 eV. The transitions between bands are smeared by 0.1 eV, and their lifetimes, which would smooth peaks and dips, are left out.", "A reflectance is a flat surface's at normal incidence, and the colour is that of its mirror reflection in daylight. They and ε are means over polarisations. The film is free-standing and has that mean ε, and the sunlight is AM1.5G. The sphere is far smaller than the wavelength, and a value for a range is a mean over photon energy. The dip is the lowest clear local minimum from 390 to 750 nm, and its place is only rough.", "The lowest plasmon is taken as the first energy at which ε₁ rises through zero with an ε₂ under 2, or under 5 if that zero is sharp. The strongest peak of energy loss can lie far higher. Over 8 eV ε₁ often grazes zero, so the plasmon can be many eV wide, and another zero could have counted. Its energy hasn't been tested against measurement."], "structure": {"cell": {"a": 4.128, "c": 11.249}, "sites": [["Ca", "2a", 0, 0, 0], ["Zn", "2a", 0, 0, 0.3884], ["Ga", "2a", 0, 0, 0.6073], ["Al", "4b", 0, 0.5, 0.2511]], "relaxed_in": "r²SCAN", "starting_structure": "a calculated one from the Open Quantum Materials Database"}, "values": {"unscreened_plasma_energy_of_free_electrons_eV": 4.95, "least_unscreened_plasma_energy_over_polarisations_eV": 2.69, "polarisation_of_plasmon_and_onset": "across c", "lowest_plasmon_eV": 13.65, "interband_onset_eV": null, "reflectance_percent": {"450 nm": 58, "550 nm": 60, "633 nm": 55, "650 nm": 54}, "permittivity_at_633_nm": {"ε1": 16, "ε2": 29}, "dip_in_reflectance": {"wavelength_nm": 440, "reflectance_percent": 56}, "interband_ε2": {"0.5 eV": 9.4, "0.75 eV": 22, "1 eV": 17, "1.25 eV": 16, "1.5 eV": 14, "2 eV": 30, "3 eV": 24, "5 eV": 5.1}, "colour_CIELAB": {"L*": 82, "a*": -6, "b*": 1, "C*": 6}, "sunlight_absorbed_by_an_opaque_piece_percent": 42, "daylight_through_a_10_nm_film_percent": 12, "width_of_hyperbolic_range_eV": 0.22, "absorption_of_a_small_sphere_in_water_um2_per_um3": {"400 to 700 nm": 9.2, "700 to 1350 nm": 5.8}, "mean_interband_ε2_from_800_to_2500_nm": 17}, "ground_state": {"method": "r²SCAN", "program": "dft", "energy_above_hull_meV_per_atom": 0, "magnetic_order": "none"}, "notes_on_the_results": {"notes": ["The free electrons' plasma energy is 4.95 eV (5.8 across c and 2.7 along c). The plasmon is given for light polarised across c, where the crystal conducts best. That polarisation's ε₁ first rises through zero at 1.38 eV, but with an ε₂ of 9.7 that is too damped to count as a plasmon. The lowest zero that is sharp, or has little loss, is the plasmon at 13.65 eV.", "Up to 8 eV, the mean ε₂ of the transitions between bands has local peaks of 22 at 0.8 eV and 37 at 2.3 eV. For light polarised across c, the ε₂ of the transitions between bands is already over 1 at 0.3 eV, the lowest energy that is looked at, so no onset is given. A clear window, in which it stays under 1 just above the plasmon, is looked for only where the plasmon lies under 5 eV.", "At 633 nm, depending on the polarisation, it reflects 54% across c and 57% along c, a contrast of 3 points.", "Between 0.5 and 5 eV, a small sphere of it in water absorbs with its most prominent peak at 1.35 eV, where its cross-section for each volume is 10 μm² per μm³ and ε is −1.7 + 10i for the polarisation that absorbs most. By 5 eV that cross-section has risen further, to 68. The sphere's plasmon needs ε₁ near −3.5 and a small ε₂.", "From 0.49 eV to 0.71 eV the crystal is hyperbolic: ε₁ is negative for one polarisation and positive for another, and in both larger in size than ε₂. The loss matters least at 0.55 eV, where ε is −65 + 37i across c and 17 + 10i along c. Its lower end is set by the positive ε₁, and just beyond it ε is 9.2 + 9.8i along c. Its upper end is set by the negative ε₁, and just beyond it ε is −36 + 36i across c."]}, "run_times": {"this_property": ["r²SCAN single point with independent-particle optics (5 atoms, 800 k-points, 34 empty bands, k·p interpolation between the k-points): 4.2 min on 4 vCPUs (AMD EPYC)."]}}